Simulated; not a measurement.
{"formula": "Sr2Ga2Ge3", "space_group": "Cmcm", "property": "relaxed structure and formation energy", "method": {"name": "r²SCAN", "program": "dft", "known_error": "On alloys and other crystals with few anions or none in our tests, it missed measured formation enthalpies by 0.05 eV per atom and volumes by 1.5% on average. Its competing phases and elements may have used any of our builds. Put on one zero, their energies agreed within 0.13 meV per atom in nine of ten, but about one magnetic run in fifty ended in another state."}, "notes": ["The hull is built from a list of measured and predicted phases of these elements, in the same method. Most of those were relaxed by a learned potential and then loosely by DFT, which in a few left the potential's cell as it was.", "The states at the Fermi level are averaged over about 0.1 eV.", "A label such as Sr1 counts that element's sites, in the structure's order.", "The formation energy is relative to fcc Sr (ferromagnetic in r²SCAN, unlike the real metal; the moments lower that metal by about 8 meV per Sr atom), α-Ga and diamond Ge.", "Our list of phases has no other structure of this formula, so none was compared."], "values": {"formation_energy_eV_per_atom": -0.419, "energy_above_hull_meV_per_atom": 132, "cohesive_energy_eV_per_atom": 3.41, "band_gap_eV": 0.0, "states_at_fermi_level_per_eV_per_atom": 0.34, "unenhanced_sommerfeld_coefficient_mJ_per_K2_per_mol_of_atoms": 0.79, "density_g_per_cm3": 5.31, "volume_Å3_per_atom": 23.79, "magnetic_order": "none", "dimensions_of_bonding": 3, "is_polar": false, "nearest_neighbours_Å": {"Ge–Ge": 2.55, "Ga–Ge": 2.64, "Sr–Ge": 3.28}, "neighbours": {"Sr1": "9 Ge (1 at 3.28, 4 at 3.35 and 4 at 3.45 Å), 4 Ga at 3.85 Å and 5 Sr (1 at 3.97, 2 at 4.08 and 2 at 4.14 Å)", "Sr2": "8 Ge (4 at 3.28, 2 at 3.38 and 2 at 3.80 Å), 6 Ga (2 at 3.30 and 4 at 3.33 Å) and 3 Sr (1 at 3.97 and 2 at 4.14 Å)", "Ga": "4 Ge (1 at 2.64, 1 at 2.83 and 2 at 2.84 Å), 1 Ga at 2.76 Å and 3 Sr (1 at 3.30 and 2 at 3.33 Å)", "Ge1": "6 Ga (2 at 2.83 and 4 at 2.84 Å) and 5 Sr (1 at 3.28, 2 at 3.38 and 2 at 3.80 Å)", "Ge2": "2 Ge at 2.55 and 2.56 Å, 1 Ga at 2.64 Å and 6 Sr (2 at 3.28, 2 at 3.35 and 2 at 3.45 Å)"}, "lowest_mixture_of_other_formulas": [{"formula": "Sr3Ga4Ge6", "space_group": "C2/m", "share_of_atoms": 0.464, "formation_energy_eV_per_atom": -0.468, "structure_is_by_analogy": true}, {"formula": "SrGaGe", "space_group": "P6_3/mmc", "share_of_atoms": 0.429, "formation_energy_eV_per_atom": -0.636, "structure_is_from": "the Materials Project"}, {"formula": "SrGe2", "space_group": "P-3m1", "share_of_atoms": 0.107, "formation_energy_eV_per_atom": -0.572, "structure_is_from": "the Materials Project"}], "energy_above_that_mixture_meV_per_atom": 132}, "structure": {"cell": {"a": 4.805, "b": 19.264, "c": 7.197}, "sites": [["Sr", "4c", 0, 0.0499, 0.25], ["Sr", "4c", 0, 0.8438, 0.25], ["Ga", "8f", 0, 0.3116, 0.5581], ["Ge", "4c", 0, 0.2203, 0.25], ["Ge", "8f", 0, 0.4394, 0.0731]], "relaxed_in": "r²SCAN", "before_relaxation": {"source": "a calculated one from the Alexandria database", "space_group": "Cmcm", "cell": {"a": 4.868, "b": 19.345, "c": 7.271}, "sites": [["Sr", "4c", 0, 0.0496, 0.25], ["Sr", "4c", 0, 0.8448, 0.25], ["Ga", "8f", 0, 0.3088, 0.5561], ["Ge", "4c", 0, 0.2193, 0.25], ["Ge", "8f", 0, 0.4389, 0.0728]]}}, "notes_on_the_results": {"notes": ["DFT reaches this structure both by itself and after a learned potential has taken the relaxation's first steps. No distortion of lower symmetry was looked for, except any that an order of spins or orbitals brings, so the crystal may be unstable against one.", "No lower state came from starting with parallel or opposed spins."]}, "run_times": {"relaxation_and_ground_state": ["The learned potential PET-MAD, first guess at the structure, which DFT may not use (14 atoms): 10 s on 4 vCPUs (AMD EPYC).", "r²SCAN single point, 4 runs (14 atoms): from 18 s (135 k-points, light settings) to 33 s (36 k-points, spin-polarised) on 4 vCPUs (Intel Xeon), summing to 1.8 min.", "r²SCAN single point, 8 runs: from 9 s (14 atoms, 288 k-points) to 92 s (28 atoms, 72 k-points, spin-polarised, light settings) on 16 vCPUs, summing to 3.3 min.", "r²SCAN relaxation, 3 runs (14 atoms): from 19 s (120 k-points, 11 steps) to 31 s (288 k-points, 5 steps) on 16 vCPUs, summing to 71 s.", "r²SCAN single point with band energies (14 atoms, 162 k-points, bands at 152 k-points): 16 s on 16 vCPUs (AMD EPYC).", "Together these used 84 vCPU-minutes."]}}